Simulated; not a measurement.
{"formula": "C14H10Br2Cu2N4", "space_group": "P2_1/c", "property": "orbital make-up of the electronic states", "method": {"name": "r²SCAN+rVV10, with Löwdin's projections of the states", "program": "our DFT code", "known_error": "In our tests on 61 crystals, our DFT code and VASP agreed within 0.05 eV on a centre and 1 point on a share nine times in ten, but another choice of orbitals often changes a share by 10 to 60% of itself, and typically moves a centre by 0.1 eV, or by 0.3 for an early metal's d and 0.7 for a metal's p."}, "notes": ["Our DFT code projects the states on free atoms' orbitals, made orthogonal by Löwdin's method, and our own script averages over energy, so counts and shares are approximate.", "A shell's centre is the mean energy of the middle 80% of its filled states, over all its element's atoms, and its marks are the means around their 10% and 90% points. Its count includes its share of the bonds, so a formally empty shell has one too.", "Energies are from the valence-band top, and states are counted down to −12 eV. A shell may have gaps between its marks, so its centre is a mean and needn't be a level. Weight in a distant band can pull a mark far out, and the centre too.", "The shares of the highest filled and the lowest empty state are means over any states that are degenerate with them. Those within 0.3 eV can differ, since a flatter band nearby can outweigh that state.", "The rest of the states lies in shells that aren't named, such as most elements' outer s, or in no orbital, as between the atoms. Most metals' empty p shells aren't projected on, so their neighbours' counts and shares take in part of that weight.", "These states are calculated without spin–orbit coupling, which would split Br 4p.", "The remaining notes are on the crystal's structure and ground state.", "r²SCAN binds monovalent Cu in halides too weakly against divalent Cu and the metal, by 0.3 to 0.5 eV for each Cu atom in our tests against measurement. So it makes the real CuCl, CuBr and CuI unstable, and halides with less Cu too stable.", "r²SCAN+rVV10 puts Cu's and Ag's filled d levels too high, so such a compound's gap is typically 0.6 to 1.1 eV too narrow, and can close."], "caution": "Some of these results are doubtful; see the notes after them.", "values": {"filled_shells": {"Cu 3d": {"electrons_per_atom": 9.7, "centre_eV": -1.01, "lower_mark_eV": -3.3, "upper_mark_eV": -0.1}, "C 2p": {"electrons_per_atom": 2.6, "centre_eV": -6.18, "lower_mark_eV": -10.1, "upper_mark_eV": -2.7}, "N 2p": {"electrons_per_atom": 3.1, "centre_eV": -6.0, "lower_mark_eV": -9.3, "upper_mark_eV": -2.7}, "H 1s": {"electrons_per_atom": 0.7, "centre_eV": -7.21, "lower_mark_eV": -10.2, "upper_mark_eV": -4.6}, "Br 4p": {"electrons_per_atom": 5.7, "centre_eV": -2.44, "lower_mark_eV": -3.6, "upper_mark_eV": -0.3}}, "shares_within_0.3_eV_of_the_valence_band_top_percent": {"Cu 3d": 65, "Br 4p": 22, "N 2p": 5, "C 2p": 3, "the rest": 4}, "shares_within_0.3_eV_of_the_conduction_band_bottom_percent": {"C 2p": 54, "N 2p": 31, "Cu 3d": 10, "Br 4p": 2, "the rest": 3}, "shares_of_the_highest_filled_state_percent": {"Cu 3d": 65, "Br 4p": 19, "N 2p": 8, "C 2p": 3, "the rest": 5}, "shares_of_the_lowest_empty_state_percent": {"C 2p": 53, "N 2p": 28, "Cu 3d": 13, "Br 4p": 2, "the rest": 3}}, "structure": {"cell": {"a": 7.016, "b": 17.847, "c": 6.548, "beta": 117.28}, "sites": [["Cu", "4e", 0.1579, 0.2337, 0.052], ["C", "4e", 0.0613, 0.5968, 0.6789], ["C", "4e", 0.1309, 0.6447, 0.0898], ["C", "4e", 0.1833, 0.5516, 0.8646], ["C", "4e", 0.2275, 0.577, 0.0834], ["C", "4e", 0.3666, 0.5379, 0.2961], ["C", "4e", 0.3892, 0.0401, 0.7979], ["C", "4e", 0.48, 0.5777, 0.5017], ["N", "4e", -0.022, 0.6627, 0.6962], ["N", "4e", 0.0087, 0.6851, 0.9054], ["H", "4e", 0.0272, 0.5816, 0.505], ["H", "4e", 0.1488, 0.6683, 0.2503], ["H", "4e", 0.2503, 0.4998, 0.8392], ["H", "4e", 0.302, 0.0723, 0.6421], ["H", "4e", 0.473, 0.6384, 0.5051], ["Br", "4e", 0.3941, 0.1902, 0.4345]], "relaxed_in": "r²SCAN+rVV10", "starting_structure": "a measured one from the Crystallography Open Database"}, "ground_state": {"method": "r²SCAN+rVV10", "program": "our DFT code", "energy_above_hull_meV_per_atom": 285, "magnetic_order": "none"}, "notes_on_the_results": {"notes": ["What a shell has below the lowest energy that is counted, as in the 2s bands of N, O and F, is left out, so its count can be short. That limit may run through a band here, so the marks and centres of C 2p and H 1s may depend on it.", "The remaining notes are on the crystal's structure and ground state.", "Its volume ends 6% smaller than in the measured structure from which it began. The calculation leaves out thermal and zero-point expansion."]}, "run_times": {"this_property": ["Our DFT code, r²SCAN+rVV10 single point with density of states (64 atoms, 75 k-points, 360-point k-mesh for the density of states): 2.7 min on 16 vCPUs (AMD EPYC)."]}}